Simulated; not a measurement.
{"formula": "SrAg2GeSe2S2", "space_group": "C2", "property": "phonon spectrum", "method": {"name": "harmonic phonons by finite displacements in r²SCAN", "program": "The DFT code for the forces and phonopy 4.13 for the dynamical matrices, with our own scripts for the force constants, their interpolation and the sums", "known_error": "In our tests of r²SCAN on insulators without moments, the highest optical frequency at Γ, without any longitudinal shift, was typically 1.3% from the measured one (91 crystals) and the entropy at 298 K 1.2% (62), with nine in ten within about 6 and 4%, but one soft polar mode was 30% too low. Those tests had phonopy's usual interpolation, and not this one, which hasn't been tested against measurement. It's least sure for the softest sound waves, which it can make too stiff or too soft, and so for the displacements, above all in layers, chains or molecules."}, "notes": ["The force constants are from frozen waves at 6 distinct wavevectors, on a superlattice that is at least 12 Å across.", "The LO–TO splitting is from Born charges and ε∞ found by perturbation theory with r²SCAN.", "The optical frequencies at Γ are without the shift of the longitudinal modes.", "The sums over the modes are given whether or not the crystal survives to each temperature, and leave out anharmonicity and thermal expansion.", "An instability between the calculated wavevectors could be missed, as could a weak one to a uniform strain.", "The Debye temperature is that of a Debye spectrum with the same mean frequency, and can lie far from the usual one, which rests on the sound waves.", "Wavevectors q are in the reciprocal axes of the conventional cell.", "The remaining notes are on the crystal's structure and ground state.", "r²SCAN puts Cu's and Ag's filled d levels too high, so such a compound's gap is typically 0.6 to 1.1 eV too narrow, and can close."], "values": {"has_imaginary_modes": false, "highest_frequency_cm-1": 398, "optical_frequencies_at_gamma_cm-1": [44, 48, 48, 56, 61, 70, 87, 101, 116, 129, 132, 148, 162, 164, 174, 242, 252, 254, 275, 369, 380], "highest_longitudinal_frequency_at_gamma_cm-1": 398, "frequencies_at_zone_boundary_cm-1": {"q = (1, 0, 1/2)": [30, 42, 45, 49, 52, 62, 68, 68, 78, 85, 101, 116, 118, 139, 150, 152, 166, 174, 239, 243, 272, 277, 372, 389], "q = (0, 0, 1/2)": [30, 40, 41, 47, 48, 57, 61, 64, 85, 93, 95, 111, 122, 137, 150, 154, 176, 177, 237, 254, 261, 290, 369, 380], "q = (1/2, 1/2, 1/2)": [31, 37, 44, 44, 52, 57, 66, 77, 78, 89, 94, 110, 119, 127, 149, 160, 174, 176, 242, 249, 260, 283, 370, 385], "q = (1, 0, 0)": [31, 37, 37, 59, 64, 64, 67, 75, 79, 88, 91, 115, 120, 132, 138, 162, 169, 177, 240, 247, 271, 289, 372, 389], "q = (1/2, 1/2, 0)": [34, 39, 47, 49, 51, 60, 66, 73, 79, 86, 96, 105, 123, 127, 146, 162, 171, 182, 239, 252, 261, 282, 371, 386]}, "dispersion_cm-1": {"(ζ, 0, 0)": {"ζ = 0": [0, 0, 0, 44, 48, 49, 56, 61, 71, 87, 101, 128, 130, 132, 148, 162, 164, 193, 242, 252, 254, 284, 369, 390], "ζ = 1/4*": [19, 21, 30, 46, 47, 54, 56, 61, 77, 86, 100, 117, 127, 138, 147, 157, 169, 191, 243, 249, 258, 284, 369, 389], "ζ = 1/2*": [30, 35, 35, 48, 53, 57, 60, 78, 83, 84, 95, 109, 123, 138, 141, 156, 173, 184, 244, 246, 264, 285, 370, 388], "ζ = 3/4*": [33, 35, 37, 56, 61, 62, 63, 79, 81, 90, 91, 112, 121, 132, 140, 158, 174, 177, 241, 246, 269, 287, 371, 389], "ζ = 1": [31, 37, 37, 59, 64, 64, 67, 75, 79, 88, 91, 115, 120, 132, 138, 162, 169, 177, 240, 247, 271, 289, 372, 389]}, "(0, ζ, 0)": {"ζ = 0": [0, 0, 0, 44, 48, 48, 59, 64, 70, 87, 112, 116, 129, 132, 150, 162, 165, 174, 244, 254, 262, 275, 380, 382], "ζ = 1/4*": [20, 23, 40, 45, 50, 56, 59, 68, 70, 79, 108, 116, 120, 128, 145, 163, 173, 174, 245, 250, 264, 277, 380, 381], "ζ = 1/2*": [33, 36, 42, 51, 55, 60, 61, 69, 78, 80, 101, 116, 117, 126, 147, 158, 176, 176, 243, 246, 267, 281, 375, 383], "ζ = 3/4*": [33, 38, 43, 53, 57, 62, 63, 71, 77, 87, 93, 118, 126, 134, 142, 156, 172, 176, 240, 246, 270, 286, 372, 387], "ζ = 1": [31, 37, 37, 59, 64, 64, 67, 75, 79, 88, 91, 115, 120, 132, 138, 162, 169, 177, 240, 247, 271, 289, 372, 389]}, "(0, 0, ζ)": {"ζ = 0": [0, 0, 0, 44, 48, 50, 56, 61, 87, 91, 101, 119, 131, 132, 148, 162, 164, 187, 242, 252, 257, 289, 369, 380], "ζ = 1/8*": [13, 15, 25, 42, 46, 53, 56, 61, 85, 91, 100, 117, 130, 133, 148, 158, 167, 186, 242, 252, 258, 289, 369, 380], "ζ = 1/4*": [23, 28, 38, 42, 47, 56, 61, 62, 80, 90, 100, 114, 127, 135, 149, 155, 171, 183, 240, 253, 259, 290, 369, 380], "ζ = 3/8*": [29, 37, 40, 45, 48, 56, 61, 71, 78, 90, 99, 111, 124, 137, 150, 154, 174, 180, 238, 254, 260, 290, 369, 380], "ζ = 1/2": [30, 40, 41, 47, 48, 57, 61, 64, 85, 93, 95, 111, 122, 137, 150, 154, 176, 177, 237, 254, 261, 290, 369, 380]}}, "density_of_states": {"bin_width_cm-1": 20, "percent_of_modes": [0, 9, 16, 12, 9, 5, 8, 7, 9, 1, 0, 2, 7, 4, 3, 0, 0, 0, 4, 4]}, "mean_frequency_cm-1": 145, "mean_frequency_by_element_cm-1": {"Ag": 73, "Sr": 82, "Ge": 206, "Se": 137, "S": 225}, "debye_temperature_of_the_mean_frequency_K": 278, "widest_gap_cm-1": 78, "branch_groups": [{"branches": 18, "range_cm-1": [0, 194], "kinetic_energy_percent": {"Ag": 32, "Se": 28, "Sr": 17, "S": 15}}, {"branches": 4, "range_cm-1": [234, 290], "kinetic_energy_percent": {"S": 45, "Se": 25, "Ge": 24}}, {"branches": 2, "range_cm-1": [368, 398], "kinetic_energy_percent": {"S": 72, "Ge": 27}}], "zero_point_energy_meV_per_atom": 27.0, "vibrational_free_energy_meV_per_atom": {"50 K": 25, "100 K": 19, "200 K": -8, "298 K": -45, "600 K": -202, "1000 K": -470}, "vibrational_entropy_J_per_K_mol_atoms": {"50 K": 7.9, "100 K": 17.9, "200 K": 31.8, "298 K": 40.9, "600 K": 57.8, "1000 K": 70.4}, "isochoric_heat_capacity_J_per_K_mol_atoms": {"50 K": 11.1, "100 K": 17.5, "200 K": 22.2, "298 K": 23.6, "600 K": 24.6, "1000 K": 24.8}, "isochoric_specific_heat_at_298_K_J_per_g_K": 0.315, "mean_on_site_force_constant_N_per_m": {"Ag": 52, "Sr": 41, "Ge": 237, "Se": 110, "S": 117}, "rms_displacement_along_one_axis_at_298_K_Å": {"Ag": 0.169, "Sr": 0.143, "Ge": 0.104, "Se": 0.119, "S": 0.124}, "rms_displacement_along_one_axis_at_0_K_Å": {"Ag": 0.054, "Sr": 0.053, "Ge": 0.042, "Se": 0.047, "S": 0.057}, "rms_displacement_by_axis_at_298_K_Å": {"Ag": {"a": 0.181, "b": 0.133, "c": 0.173}, "Sr": {"a": 0.124, "b": 0.158, "c": 0.152}, "Ge": {"a": 0.103, "b": 0.097, "c": 0.108}, "Se": {"a": 0.131, "b": 0.114, "c": 0.118}, "S": {"a": 0.108, "b": 0.113, "c": 0.124}}}, "structure": {"cell": {"a": 10.481, "b": 6.945, "c": 7.131, "beta": 131.74}, "sites": [["Ag", "4c", 0.1929, 0, 0.6766], ["Sr", "2a", 0, 1.0054, 0], ["Ge", "2b", 0, 0.4947, 0.5], ["Se", "4c", 0.1655, 0.6952, 0.8589], ["S", "4c", 0.1682, 0.3133, 0.4857]], "relaxed_in": "r²SCAN", "starting_structure": "a calculated one from the Open Quantum Materials Database"}, "ground_state": {"method": "r²SCAN", "program": "dft", "energy_above_hull_meV_per_atom": 7, "magnetic_order": "none"}, "notes_on_the_results": {"notes": ["For the interpolation, each force constant, apart from the dipoles' part, which is summed by Ewald's method, is shared among its pair's periodic images, with weights that fall as the seventh power of their distance, and the shares are then adjusted to meet Born and Huang's conditions of rotational invariance and zero stress. That leaves the modes at the superlattice's own wavevectors as they were calculated.", "The zone's boundary is listed only where a wave doubles the cell. The softest mode there has 69% of its kinetic energy on Ag and 15% on Se. Ag moves furthest.", "The dispersion's lines are in the reciprocal axes of the conventional cell, and run from Γ up to the wave that doubles the primitive cell. A point with * is interpolated, which is least sure for the lowest branches, and can make a real mode imaginary, or an imaginary one real. At ζ = 0 the longitudinal modes have their shift for that direction."]}, "run_times": {"this_property": ["r²SCAN single point (8 atoms, 288 k-points): 34 s on 4 vCPUs (AMD EPYC).", "r²SCAN single point, 113 runs: from 14 s (8 atoms, 288 k-points) to 49 s (16 atoms, 144 k-points) on 16 vCPUs (AMD EPYC), summing to 56 min.", "r²SCAN DFPT permittivity and Born charges with their ground state (8 atoms, 192 k-points, 726-point k-mesh for the density and further k-points of its own for the field's response): 2.6 min on 16 vCPUs (AMD EPYC).", "phonopy, phonon spectrum and thermal properties from given force constants (8 atoms): 3 s on 4 vCPUs (Intel Xeon).", "phonopy, phonon spectrum and thermal properties from given force constants (8 atoms): 15 s on 1 vCPU (Intel Xeon).", "phonopy, phonon density of states from given force constants (8 atoms): 6 s on 1 vCPU (Intel Xeon).", "phonopy, phonon dispersion from given force constants (8 atoms): 1 s on 1 vCPU (Intel Xeon).", "Together these used 16 vCPU-hours."]}}